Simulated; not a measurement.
{"formula": "Ba2OF2", "space_group": "P4_2/mcm", "property": "elastic stiffness", "method": {"name": "r²SCAN, from the stresses under strains of about 1% with the atoms relaxed, at 0 K", "program": "dft", "known_error": "In our tests of r²SCAN on semiconductors and insulators without moments, the bulk modulus was typically 6% from the measured one (167 crystals), and the shear modulus 4%, mostly too high (57)."}, "notes": ["The constants are the independent ones, in Voigt's notation, with x along a and y in the plane of a and b.", "The first three moduli are a polycrystal's, as Hill's means of Reuss's and Voigt's bounds, and they give the sound speeds and the Debye temperature. The hydrostatic bulk modulus is a single crystal's, in the limit of zero pressure. The minimum conductivity is Cahill's estimate of what vibrations alone would carry in the same solid fully disordered, at high temperature, and isn't the crystal's.", "An elastically stable crystal can still have unstable vibrations.", "The remaining notes are on the crystal's structure and ground state.", "The gap in r²SCAN is typically 20 to 30% too narrow, by our tests."], "structure": {"cell": {"a": 6.295, "c": 6.29}, "sites": [["Ba", "4i", 0.2121, 0.2121, 0], ["O", "2b", 0, 0, 0.25], ["F", "4e", 0, 0.5, 0.25]], "relaxed_in": "r²SCAN", "starting_structure": "a calculated one from the Open Quantum Materials Database"}, "values": {"bulk_modulus_GPa": 32.3, "shear_modulus_GPa": 12.7, "young_modulus_GPa": 33.7, "poisson_ratio": 0.33, "elastically_stable": true, "elastic_constants_GPa": {"C11": 54.6, "C12": 19.5, "C13": 17.2, "C33": 76.7, "C44": 7.4, "C66": 12.3}, "density_g_per_cm3": 4.38, "hydrostatic_bulk_modulus_GPa": 32.1, "bulk_modulus_bounds_GPa": [32.1, 32.6], "shear_modulus_bounds_GPa": [11.2, 14.2], "universal_anisotropy_index": 1.4, "bulk_over_shear_modulus": 2.55, "young_moduli_along_x_y_z_GPa": [45.9, 45.9, 68.7], "linear_compressibilities_along_x_y_z_per_TPa": [11.7, 11.7, 7.8], "longitudinal_sound_speed_km_per_s": 3.35, "transverse_sound_speed_km_per_s": 1.7, "mean_sound_speed_km_per_s": 1.91, "debye_temperature_K": 195, "minimum_lattice_thermal_conductivity_W_per_m_K": 0.44}, "ground_state": {"method": "r²SCAN", "program": "dft", "energy_above_hull_meV_per_atom": 100, "magnetic_order": "none"}, "notes_on_the_results": {"notes": ["The remaining notes are on the crystal's structure and ground state.", "The crystal's relaxation began in space group P4_2/nmc with 20 atoms in the primitive cell, and ended within 0.03 Å of the higher symmetry of space group P4_2/mcm.", "Another structure of this formula, one from Alexandria in space group Ibam, lies 25 meV per atom below the crystal."]}, "run_times": {"this_property": ["r²SCAN relaxation in a fixed cell for the elastic constants, 4 runs (10 atoms, 5×5×5 k-mesh): from 14 s to 20 s (both of those: 4 steps) on 16 vCPUs (Intel Xeon), summing to 64 s.", "r²SCAN relaxation in a fixed cell for the elastic constants (10 atoms, 5×5×5 k-mesh, 1 step): 14 s on 4 vCPUs (Intel Xeon).", "Together these used 18 vCPU-minutes."]}}